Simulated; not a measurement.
{"formula": "MgHgS2", "space_group": "P3m1", "property": "Seebeck coefficient against doping and temperature", "of": {"carriers": "holes"}, "method": {"name": "Boltzmann equation at a constant relaxation time, on r²SCAN's bands with spin–orbit coupling", "program": "The DFT code and BoltzTraP2 26.3.1"}, "notes": ["BoltzTraP2 interpolated the bands from 183 k-points that symmetry leaves distinct, and misses further points near the edges by about 1 meV.", "Each mass is that of one parabolic band with as many holes and the same conductivity or Seebeck coefficient.", "The values without an axis are for grains of all orientations side by side.", "While one sign of carrier conducts, the coefficient depends on how the relaxation time changes with energy, and not on its length. The second set of values has scattering in proportion to the density of states, which in doped crystals missed measurements by more, nearly always falling short, and sometimes had the wrong sign.", "The highest power factor is sought among the dopings of 10¹⁷ to 10²¹ per cm³ that give the coefficient the carriers' own sign, and leave the Fermi level within 0.5 eV of the gap.", "Doping only moves the Fermi level in the static crystal's bands, which is crude at 10²¹ per cm³. Phonon drag and polarons are left out, and whether the crystal can be so doped or so heated isn't calculated."], "caution": "Some of these results are doubtful; see the notes after them.", "values": {"net_doping_per_cm3": [1e+18, 1e+19, 1e+20, 1e+21], "seebeck_coefficient_microvolt_per_K": {"300 K": [583, 387, 205, 62], "600 K": [681, 483, 288, 107], "900 K": [709, 527, 330, 141]}, "seebeck_coefficient_with_scattering_by_density_of_states_microvolt_per_K": {"300 K": [497, 304, 143, 52], "600 K": [622, 425, 238, 87], "900 K": [220, 477, 289, 114]}, "seebeck_coefficient_by_axis_microvolt_per_K": {"a": {"300 K": [586, 390, 209, 63], "600 K": [684, 486, 291, 108], "900 K": [714, 529, 332, 140]}, "c": {"300 K": [550, 354, 167, 35], "600 K": [635, 437, 243, 88], "900 K": [618, 500, 307, 151]}}, "conductivity_over_relaxation_time_1e18_per_ohm_m_s": {"300 K": [0.023, 0.23, 2.3, 23], "600 K": [0.023, 0.23, 2.3, 23], "900 K": [0.023, 0.22, 2.2, 22]}, "conductivity_over_relaxation_time_by_axis_1e18_per_ohm_m_s": {"a": {"300 K": [0.032, 0.32, 3.1, 34], "600 K": [0.032, 0.32, 3.2, 32], "900 K": [0.032, 0.32, 3.2, 31]}, "c": {"300 K": [0.0065, 0.064, 0.58, 3.0], "600 K": [0.0046, 0.045, 0.43, 2.9], "900 K": [0.0039, 0.037, 0.36, 2.9]}}, "undoped_seebeck_coefficient_microvolt_per_K": {"600 K": -707, "900 K": -455}, "undoped_seebeck_coefficient_with_scattering_by_density_of_states_microvolt_per_K": {"600 K": -933, "900 K": -616}, "undoped_seebeck_coefficient_by_axis_microvolt_per_K": {"a": {"600 K": -636, "900 K": -395}, "c": {"600 K": -922, "900 K": -636}}, "undoped_conductivity_over_relaxation_time_1e18_per_ohm_m_s": {"600 K": 9.3e-05, "900 K": 0.0066}, "undoped_conductivity_over_relaxation_time_by_axis_1e18_per_ohm_m_s": {"a": {"600 K": 0.00011, "900 K": 0.0075}, "c": {"600 K": 7e-05, "900 K": 0.0049}}, "undoped_carriers_of_each_sign_per_cm3": {"600 K": 520000000000000.0, "900 K": 4e+16}, "fermi_level_below_the_valence_band_top_eV": {"300 K": [-0.1, -0.04, 0.03, 0.17], "600 K": [-0.27, -0.15, -0.02, 0.16], "900 K": [-0.46, -0.28, -0.09, 0.14]}, "conductivity_mass_in_electron_masses": {"300 K": [1.2, 1.2, 1.2, 1.2], "600 K": [1.2, 1.2, 1.2, 1.3], "900 K": [1.3, 1.3, 1.3, 1.3]}, "seebeck_mass_in_electron_masses": {"300 K": [2.0, 2.0, 2.2, 2.1], "600 K": [2.1, 2.1, 2.1, 2.0], "900 K": [2.0, 2.0, 2.0, 1.9]}, "highest_power_factor_over_relaxation_time_1e10_W_per_m_K2_s": {"300 K": 12, "600 K": 29, "900 K": 44}, "doping_at_that_power_factor_per_cm3": {"300 K": 4e+20, "600 K": 5e+20, "900 K": 7e+20}, "seebeck_coefficient_at_that_power_factor_microvolt_per_K": {"300 K": 120, "600 K": 156, "900 K": 165}, "gap_of_these_bands_eV": 1.13}, "structure": {"cell": {"a": 4.108, "c": 6.66}, "sites": [["Mg", "1a", 0, 0, 0], ["Hg", "1b", "1/3", "2/3", 0.4892], ["S", "1a", 0, 0, 0.6309], ["S", "1b", "1/3", "2/3", 0.105]], "relaxed_in": "r²SCAN", "starting_structure": "a calculated one from the Open Quantum Materials Database"}, "ground_state": {"method": "r²SCAN", "program": "dft", "energy_above_hull_meV_per_atom": 40, "magnetic_order": "none"}, "notes_on_the_results": {"notes": ["The undoped crystal's own electrons and holes change the coefficient by 10 μV/K or more up to 10¹⁸ per cm³ at 900 K, and the second set's often at heavier doping and lower temperature too. Those values hang on the gap, and on giving electrons and holes the same relaxation time. r²SCAN usually makes a gap too narrow. HSE06 gives these bands a gap of 1.72 eV.", "The bands have a gap of 1.13 eV, against a gap of 1.16 eV without spin–orbit coupling.", "Within 0.3 eV of their top, the valence bands have maxima at Γ (one valley) and at Γ (one valley, 0.05 eV lower).", "The undoped values hang on the gap, and the coefficient above all on the assumption that electrons and holes have the same relaxation time. At 600 and 900 K they hold only for a perfect crystal, since a real one's defects can outnumber so few carriers. At 600 K the coefficient can be tens of μV/K off, since the sums count no state over 18 kT from the Fermi level. At 300 K the gap is too wide for the sums to give them.", "The remaining notes are on the crystal's structure and ground state.", "Another structure of this formula, one from Alexandria in space group Pna2_1, lies 5 meV per atom below the crystal.", "Without spin–orbit coupling, a narrow gap in r²SCAN of a compound of Sb, Te, Hg or Tl can be too wide as well as too narrow."], "on_the_method": {"known_error": "In our only tests with gaps over 1 eV in r²SCAN, on three oxides and TiCoSb, whose gaps reach 2.2 eV, it fell short of all 14 measured coefficients, typically by a third."}}, "run_times": {"this_property": ["r²SCAN+SOC single point with band energies, 4 runs (4 atoms, 144 k-points): from 17 s (bands at 12 k-points) to 31 s (bands at 54 k-points) on 4 vCPUs (AMD EPYC), summing to 99 s.", "BoltzTraP2, band interpolation and Boltzmann transport (4 atoms, 8 bands, 183 irreducible k-points): 11 s on 4 vCPUs (AMD EPYC).", "BoltzTraP2, band interpolation and search for valleys (4 atoms, 8 bands, 183 irreducible k-points): 12 s on 4 vCPUs (AMD EPYC).", "Together these used 8.1 vCPU-minutes."]}}